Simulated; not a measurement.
{"material": "amorphous Al₀.₉Si₀.₁O₁.₅₅ on Ge", "family": "amorphous insulators on silicon, germanium and other cubic channels", "design": {"channel": "Ge", "host": "Al", "guest": "Si", "share": 0.1, "nitrogen": 0}, "what": "one periodic stack of amorphous Al₀.₉Si₀.₁O₁.₅₅ and Ge(001), with two interfaces", "formula": "Al54Ge88O109Si6", "method": "A stack is periodic, with two abrupt interfaces on Ge(001), and has no native oxide, interlayer, hydrogen or fixed charge. The insulator has just enough extra anions to take the electrons of the faces' cut bonds. The insulator was melted and quenched between the faces by the learned potential PET-MAD, with every mass set to 25 u, under restraints that keep the channel whole, its back bonds free of anions, the anions apart and the film unpolarised. Then r²SCAN relaxed it for up to about eight steps at one k-point, with the channel's inner planes held, and lined up the two sides by the potentials at their atoms. The insulator's edges are medians over 6 cells of the glass alone, which PET-MAD quenched and r²SCAN relaxed. They are from PBE0 with 1/ε∞ of exact exchange, in one snapshot of PET-MAD's zero-point and 300 K vibrations. The channel's edges are HSE06's at r²SCAN's lattice, with the valence edge raised as spin–orbit coupling raises r²SCAN's. The code is our DFT code, but for the channel's lattice and spin–orbit shift and the glass's ε∞, which are VASP's.", "check_against_measurements": {"summary": "This method failed its check, against internal photoemission from one group on 12 channels and photoemission from seven groups on silicon. Between channels, a change in the insulator's conduction edge over the channel's valence edge was 0.68 eV off (root mean square), where 0.5 was allowed and predicting no change gives 0.70. A change of insulator was 0.69 eV off for electrons, against 0.64, and 0.87 for holes, against 0.92. Without silica, both were about twice as far off as predicting no change. Against internal photoemission, the conduction edges of insulators other than silica lay 0.5 eV too low on silicon, on average, and 0.5 eV too high on germanium. Barriers for holes were 0.7 eV too high on average, and Al₂O₃'s and HfO₂'s on silicon 0.9 to 2.3 eV too high. Nine of the alloy channels weren't compared, SiGe among them. The channel's gap, which the barrier for electrons subtracts, is unchecked, as are the density, the permittivity and the bonds.", "properties": {}}, "caveats": ["The potential feels no long-range field, and it sets where the ions near the interface end up, and so the interface's dipole. Melting eight pairs again in r²SCAN moved their mean barriers by up to 0.7 eV, and the standard errors leave that out.", "A stack has a gap if r²SCAN gives it over 0.3 eV at its one k-point. The others are averaged in, and the mean is unsound if they are the majority.", "By our own rule, a cell is partly crystallised if its cations' strongest Bragg peak is over half a perfect crystal's. Glassy ones have 0.15 to 0.4 of it, and some lie between.", "The hybrid's gaps of these glasses can miss those of real films by about 2 eV either way. Silica's is 9.9 eV against a measured 8.9 (Afanas'ev and Stesmans, 2000)."], "against_photoemission": "This very pair wasn't compared. In the check's Al₂O₃ on Ge, the insulator's conduction edge over the channel's valence edge is 0.58 eV above one group's measured value, and the barrier for holes is 0.48 eV above what follows from that group's gap of the insulator. This design may miss by another amount.", "this_stack": {"electron_barrier_ev": 2.964, "hole_barrier_ev": 3.92, "r2scan_gap_at_one_k_point_ev": 0.432}, "mean_of_all_stacks": {"electron_barrier_ev": 2.883, "hole_barrier_ev": 3.999, "percent_with_a_gap": 90.0}, "partly_crystallised": false, "strongest_bragg_peak_of_the_cations": 0.193, "mean_atom_of_the_channel_faces": {"bonds_to_insulator_anions": 2.0, "bonds_to_insulator_cations": 0.0, "bonds_along_the_face": 0.0, "share_with_under_four_bonds": 0.0}, "largest_force_left_ev_angstrom": 0.083, "quench_ps": 13.8, "structure_from_learned_potential": {"lattice_angstrom": [[11.361, 0.0, 0.0], [0.0, 11.361, 0.0], [0.0, 0.0, 32.789]], "sites_fractional": [["Ge", 0.9966, 0.9889, 0.4355], ["Ge", 0.3071, 0.2798, 0.4355], ["Ge", 0.9915, 0.4806, 0.4358], ["Ge", 0.2879, 0.7877, 0.4376], ["Ge", 0.5156, 0.9767, 0.4389], ["Ge", 0.7649, 0.2925, 0.4337], ["Ge", 0.4929, 0.5018, 0.4279], ["Ge", 0.7828, 0.7869, 0.442], ["Ge", 0.1379, 0.3707, 0.3942], ["Ge", 0.4018, 0.1259, 0.3939], ["Ge", 0.1372, 0.881, 0.3921], ["Ge", 0.373, 0.6376, 0.3898], ["Ge", 0.6325, 0.3898, 0.3861], ["Ge", 0.877, 0.1347, 0.3951], ["Ge", 0.6406, 0.8719, 0.391], ["Ge", 0.884, 0.6333, 0.3959], ["Ge", 0.0058, 0.2516, 0.3494], ["Ge", 0.2596, 0.0101, 0.3492], ["Ge", 0.0072, 0.7541, 0.3493], ["Ge", 0.2493, 0.5042, 0.3483], ["Ge", 0.509, 0.2539, 0.3467], ["Ge", 0.7559, 0.0071, 0.3487], ["Ge", 0.506, 0.7535, 0.3473], ["Ge", 0.7601, 0.5148, 0.347], ["Ge", 0.125, 0.125, 0.3032], ["Ge", 0.375, 0.375, 0.3032], ["Ge", 0.125, 0.625, 0.3032], ["Ge", 0.375, 0.875, 0.3032], ["Ge", 0.625, 0.125, 0.3032], ["Ge", 0.875, 0.375, 0.3032], ["Ge", 0.625, 0.625, 0.3032], ["Ge", 0.875, 0.875, 0.3032], ["Ge", 0.0, 0.0, 0.2599], ["Ge", 0.25, 0.25, 0.2599], ["Ge", 0.0, 0.5, 0.2599], ["Ge", 0.25, 0.75, 0.2599], ["Ge", 0.5, 0.0, 0.2599], ["Ge", 0.75, 0.25, 0.2599], ["Ge", 0.5, 0.5, 0.2599], ["Ge", 0.75, 0.75, 0.2599], ["Ge", 0.125, 0.375, 0.2166], ["Ge", 0.375, 0.125, 0.2166], ["Ge", 0.125, 0.875, 0.2166], ["Ge", 0.375, 0.625, 0.2166], ["Ge", 0.625, 0.375, 0.2166], ["Ge", 0.875, 0.125, 0.2166], ["Ge", 0.625, 0.875, 0.2166], ["Ge", 0.875, 0.625, 0.2166], ["Ge", 0.0, 0.25, 0.1732], ["Ge", 0.25, 0.0, 0.1732], ["Ge", 0.0, 0.75, 0.1732], ["Ge", 0.25, 0.5, 0.1732], ["Ge", 0.5, 0.25, 0.1732], ["Ge", 0.75, 0.0, 0.1732], ["Ge", 0.5, 0.75, 0.1732], ["Ge", 0.75, 0.5, 0.1732], ["Ge", 0.125, 0.125, 0.1299], ["Ge", 0.375, 0.375, 0.1299], ["Ge", 0.125, 0.625, 0.1299], ["Ge", 0.375, 0.875, 0.1299], ["Ge", 0.625, 0.125, 0.1299], ["Ge", 0.875, 0.375, 0.1299], ["Ge", 0.625, 0.625, 0.1299], ["Ge", 0.875, 0.875, 0.1299], ["Ge", 0.9977, 0.9961, 0.0878], ["Ge", 0.25, 0.2552, 0.0894], ["Ge", 0.9964, 0.5012, 0.0887], ["Ge", 0.2481, 0.7546, 0.0846], ["Ge", 0.5017, 0.9991, 0.0861], ["Ge", 0.7355, 0.2646, 0.0869], ["Ge", 0.484, 0.5151, 0.0846], ["Ge", 0.7457, 0.7594, 0.0859], ["Ge", 0.1321, 0.3855, 0.0479], ["Ge", 0.3645, 0.123, 0.0483], ["Ge", 0.1176, 0.8735, 0.0417], ["Ge", 0.3749, 0.6525, 0.0346], ["Ge", 0.6027, 0.3914, 0.0414], ["Ge", 0.8706, 0.1317, 0.053], ["Ge", 0.6364, 0.8959, 0.0387], ["Ge", 0.8592, 0.6153, 0.0478], ["Ge", 0.0048, 0.2474, 0.0157], ["Ge", 0.2073, 0.0415, 0.006], ["Ge", 0.0023, 0.7173, 0.0074], ["Ge", 0.2268, 0.52, 0.9987], ["Ge", 0.4914, 0.2352, 0.0029], ["Ge", 0.7449, 0.0593, 0.999], ["Ge", 0.5204, 0.7859, 0.9894], ["Ge", 0.7015, 0.5446, 0.001], ["Al", 0.0029, 0.2397, 0.6384], ["Al", 0.464, 0.9372, 0.7466], ["O", 0.5345, 0.8522, 0.7825], ["Al", 0.7225, 0.1199, 0.6332], ["Al", 0.7257, 0.526, 0.8063], ["Al", 0.267, 0.3383, 0.6601], ["O", 0.5836, 0.912, 0.7034], ["Al", 0.7722, 0.0573, 0.8241], ["O", 0.4986, 0.868, 0.9455], ["Al", 0.8596, 0.1662, 0.5594], ["Al", 0.8012, 0.2518, 0.7865], ["Al", 0.6342, 0.6384, 0.5056], ["O", 0.4567, 0.349, 0.7865], ["O", 0.9402, 0.382, 0.6513], ["O", 0.1006, 0.1458, 0.9906], ["O", 0.4275, 0.3884, 0.8815], ["Si", 0.7027, 0.2411, 0.7055], ["O", 0.197, 0.3988, 0.535], ["Al", 0.2263, 0.8026, 0.7044], ["O", 0.9748, 0.0793, 0.5444], ["O", 0.3713, 0.0436, 0.8894], ["O", 0.9078, 0.3293, 0.9872], ["Al", 0.491, 0.8125, 0.6772], ["Al", 0.928, 0.073, 0.9108], ["Al", 0.9746, 0.6274, 0.7772], ["O", 0.5348, 0.4582, 0.6192], ["Al", 0.0522, 0.1117, 0.7961], ["O", 0.9904, 0.9393, 0.9212], ["Al", 0.2258, 0.6179, 0.6525], ["Al", 0.2747, 0.2724, 0.5303], ["O", 0.0426, 0.7139, 0.9117], ["O", 0.7607, 0.4767, 0.5987], ["Al", 0.0308, 0.4844, 0.6781], ["O", 0.2946, 0.2141, 0.4827], ["O", 0.1113, 0.9059, 0.5435], ["Si", 0.4727, 0.4793, 0.7625], ["Al", 0.1096, 0.5165, 0.5266], ["Al", 0.0824, 0.5576, 0.9223], ["Al", 0.6857, 0.6728, 0.6604], ["O", 0.5431, 0.6405, 0.5524], ["O", 0.2429, 0.2334, 0.907], ["O", 0.6035, 0.8868, 0.5596], ["O", 0.7208, 0.5279, 0.5277], ["O", 0.1933, 0.1317, 0.5471], ["O", 0.7969, 0.5428, 0.8574], ["O", 0.1624, 0.1181, 0.837], ["Al", 0.5233, 0.1963, 0.7801], ["O", 0.5704, 0.8966, 0.86], ["O", 0.8678, 0.1815, 0.6138], ["Al", 0.0912, 0.7094, 0.859], ["Al", 0.2338, 0.6177, 0.7584], ["Al", 0.8427, 0.6494, 0.7193], ["O", 0.3944, 0.4021, 0.452], ["O", 0.8271, 0.7851, 0.8959], ["Si", 0.9377, 0.8099, 0.924], ["Al", 0.4343, 0.2063, 0.7021], ["O", 0.0153, 0.3628, 0.8461], ["O", 0.9791, 0.5148, 0.5603], ["O", 0.6703, 0.1628, 0.7999], ["Al", 0.1313, 0.2402, 0.7166], ["Al", 0.3174, 0.0692, 0.835], ["Al", 0.0279, 0.6373, 0.5902], ["O", 0.464, 0.8353, 0.6254], ["O", 0.7141, 0.7646, 0.4905], ["Al", 0.5006, 0.7791, 0.5744], ["Al", 0.8178, 0.6954, 0.8537], ["O", 0.3642, 0.2459, 0.5753], ["O", 0.7889, 0.3073, 0.903], ["O", 0.465, 0.4581, 0.714], ["O", 0.2032, 0.7713, 0.7609], ["O", 0.7221, 0.1167, 0.5404], ["O", 0.9625, 0.6889, 0.8295], ["O", 0.1395, 0.3837, 0.6924], ["Al", 0.4686, 0.5107, 0.6641], ["Al", 0.9923, 0.8923, 0.7395], ["Al", 0.016, 0.0003, 0.671], ["O", 0.7706, 0.5547, 0.6789], ["Si", 0.3245, 0.1284, 0.9265], ["O", 0.5847, 0.0993, 0.9152], ["Al", 0.1189, 0.2444, 0.8677], ["O", 0.6036, 0.6547, 0.983], ["Al", 0.2554, 0.1499, 0.5978], ["Al", 0.7905, 0.4295, 0.6476], ["Al", 0.8552, 0.3904, 0.9434], ["O", 0.7403, 0.9596, 0.6347], ["O", 0.0164, 0.1886, 0.9016], ["O", 0.3406, 0.8136, 0.5639], ["O", 0.0887, 0.2248, 0.765], ["O", 0.4235, 0.1772, 0.8252], ["O", 0.5729, 0.2546, 0.7268], ["O", 0.0381, 0.1546, 0.6826], ["O", 0.7482, 0.4906, 0.9557], ["Al", 0.615, 0.4992, 0.5732], ["O", 0.8971, 0.1367, 0.8043], ["O", 0.747, 0.9191, 0.8078], ["Al", 0.5029, 0.2894, 0.6026], ["O", 0.9394, 0.7565, 0.7497], ["O", 0.0624, 0.9617, 0.7816], ["Al", 0.6776, 0.2643, 0.5253], ["O", 0.418, 0.2774, 0.6526], ["O", 0.5806, 0.3485, 0.5555], ["O", 0.6672, 0.2662, 0.4734], ["O", 0.2821, 0.0318, 0.9589], ["O", 0.2279, 0.7439, 0.4838], ["O", 0.3162, 0.4934, 0.6483], ["O", 0.9525, 0.7639, 0.5953], ["Al", 0.9699, 0.9075, 0.577], ["O", 0.8255, 0.5807, 0.7702], ["O", 0.1625, 0.2555, 0.6245], ["O", 0.2437, 0.772, 0.6461], ["O", 0.7191, 0.1065, 0.6887], ["O", 0.2831, 0.0202, 0.6216], ["Al", 0.5201, 0.9653, 0.9027], ["O", 0.9799, 0.5684, 0.7174], ["O", 0.0975, 0.6052, 0.979], ["O", 0.2315, 0.3475, 0.8383], ["O", 0.9626, 0.4648, 0.9156], ["O", 0.6857, 0.7114, 0.8264], ["O", 0.2819, 0.2298, 0.7055], ["O", 0.9064, 0.7811, 0.9718], ["O", 0.5963, 0.1705, 0.6121], ["O", 0.786, 0.3734, 0.8167], ["O", 0.226, 0.6384, 0.7053], ["O", 0.7053, 0.3158, 0.6644], ["O", 0.8123, 0.0999, 0.9512], ["O", 0.8791, 0.3833, 0.4553], ["Si", 0.6286, 0.8425, 0.8186], ["O", 0.2402, 0.4644, 0.9463], ["O", 0.606, 0.0012, 0.481], ["O", 0.0505, 0.543, 0.4794], ["Al", 0.13, 0.4601, 0.8312], ["O", 0.358, 0.5526, 0.7777], ["O", 0.1505, 0.6512, 0.5556], ["O", 0.8215, 0.9147, 0.5555], ["O", 0.5937, 0.5235, 0.7809], ["O", 0.3207, 0.9669, 0.7961], ["O", 0.0126, 0.9884, 0.6198], ["Si", 0.0993, 0.0437, 0.5246], ["Al", 0.7275, 0.8588, 0.5939], ["O", 0.8893, 0.8952, 0.4599], ["O", 0.6274, 0.1631, 0.9971], ["O", 0.8043, 0.2808, 0.7358], ["O", 0.8033, 0.077, 0.8759], ["O", 0.4529, 0.0938, 0.7435], ["Al", 0.214, 0.7798, 0.5339], ["O", 0.0835, 0.5771, 0.6372], ["O", 0.6808, 0.7248, 0.6119], ["Al", 0.7187, 0.1642, 0.91], ["O", 0.8293, 0.3087, 0.541], ["Al", 0.6915, 0.9663, 0.5235], ["O", 0.5546, 0.5874, 0.4656], ["Al", 0.8678, 0.4023, 0.8636], ["Al", 0.316, 0.8763, 0.6139], ["Al", 0.7395, 0.9328, 0.69], ["O", 0.4024, 0.2387, 0.953], ["Al", 0.3338, 0.3607, 0.9203], ["O", 0.7605, 0.7684, 0.6946], ["Al", 0.1951, 0.8801, 0.798], ["O", 0.5317, 0.6584, 0.6744], ["O", 0.1146, 0.5538, 0.7879], ["Al", 0.839, 0.4599, 0.552], ["O", 0.1079, 0.9051, 0.7014], ["O", 0.3986, 0.8851, 0.4572], ["Al", 0.3857, 0.3291, 0.8348], ["O", 0.3732, 0.8555, 0.7104], ["O", 0.0923, 0.0432, 0.4758], ["O", 0.1468, 0.5646, 0.8716], ["O", 0.1776, 0.8216, 0.8454], ["O", 0.8938, 0.9631, 0.7055]]}, "structure_after_r2scan": {"lattice_angstrom": [[11.361, 0.0, 0.0], [0.0, 11.361, 0.0], [0.0, 0.0, 32.789]], "sites_fractional": [["Ge", 0.9909, 0.976, 0.4314], ["Ge", 0.3043, 0.2734, 0.4326], ["Ge", 0.9872, 0.4698, 0.4321], ["Ge", 0.2793, 0.7749, 0.4332], ["Ge", 0.507, 0.9678, 0.4346], ["Ge", 0.762, 0.2793, 0.4301], ["Ge", 0.492, 0.4933, 0.4243], ["Ge", 0.774, 0.7739, 0.4377], ["Ge", 0.1351, 0.3635, 0.3924], ["Ge", 0.3992, 0.1221, 0.3923], ["Ge", 0.1321, 0.8725, 0.3891], ["Ge", 0.3722, 0.6294, 0.3875], ["Ge", 0.6311, 0.3811, 0.3842], ["Ge", 0.8762, 0.1263, 0.3935], ["Ge", 0.6348, 0.8652, 0.3883], ["Ge", 0.8813, 0.6243, 0.3945], ["Ge", 0.0027, 0.2472, 0.3478], ["Ge", 0.2568, 0.0066, 0.3481], ["Ge", 0.0018, 0.7485, 0.3474], ["Ge", 0.246, 0.4993, 0.3468], ["Ge", 0.5054, 0.2499, 0.345], ["Ge", 0.7528, 0.0021, 0.3474], ["Ge", 0.5019, 0.7488, 0.3453], ["Ge", 0.7567, 0.5102, 0.3457], ["Ge", 0.125, 0.125, 0.3032], ["Ge", 0.375, 0.375, 0.3032], ["Ge", 0.125, 0.625, 0.3032], ["Ge", 0.375, 0.875, 0.3032], ["Ge", 0.625, 0.125, 0.3032], ["Ge", 0.875, 0.375, 0.3032], ["Ge", 0.625, 0.625, 0.3032], ["Ge", 0.875, 0.875, 0.3032], ["Ge", 0.0, 0.0, 0.2599], ["Ge", 0.25, 0.25, 0.2599], ["Ge", 0.0, 0.5, 0.2599], ["Ge", 0.25, 0.75, 0.2599], ["Ge", 0.5, 0.0, 0.2599], ["Ge", 0.75, 0.25, 0.2599], ["Ge", 0.5, 0.5, 0.2599], ["Ge", 0.75, 0.75, 0.2599], ["Ge", 0.125, 0.375, 0.2166], ["Ge", 0.375, 0.125, 0.2166], ["Ge", 0.125, 0.875, 0.2166], ["Ge", 0.375, 0.625, 0.2166], ["Ge", 0.625, 0.375, 0.2166], ["Ge", 0.875, 0.125, 0.2166], ["Ge", 0.625, 0.875, 0.2166], ["Ge", 0.875, 0.625, 0.2166], ["Ge", 0.0, 0.25, 0.1732], ["Ge", 0.25, 0.0, 0.1732], ["Ge", 0.0, 0.75, 0.1732], ["Ge", 0.25, 0.5, 0.1732], ["Ge", 0.5, 0.25, 0.1732], ["Ge", 0.75, 0.0, 0.1732], ["Ge", 0.5, 0.75, 0.1732], ["Ge", 0.75, 0.5, 0.1732], ["Ge", 0.125, 0.125, 0.1299], ["Ge", 0.375, 0.375, 0.1299], ["Ge", 0.125, 0.625, 0.1299], ["Ge", 0.375, 0.875, 0.1299], ["Ge", 0.625, 0.125, 0.1299], ["Ge", 0.875, 0.375, 0.1299], ["Ge", 0.625, 0.625, 0.1299], ["Ge", 0.875, 0.875, 0.1299], ["Ge", 0.9994, 0.9911, 0.0875], ["Ge", 0.2524, 0.2529, 0.0883], ["Ge", 0.9981, 0.4983, 0.088], ["Ge", 0.2502, 0.7501, 0.0838], ["Ge", 0.5036, 0.9969, 0.0859], ["Ge", 0.7383, 0.2595, 0.0864], ["Ge", 0.4867, 0.5093, 0.0838], ["Ge", 0.7481, 0.7564, 0.0849], ["Ge", 0.1284, 0.3765, 0.0458], ["Ge", 0.3679, 0.1193, 0.0466], ["Ge", 0.1179, 0.8653, 0.0401], ["Ge", 0.3735, 0.6412, 0.0326], ["Ge", 0.6046, 0.383, 0.0398], ["Ge", 0.8701, 0.1241, 0.0515], ["Ge", 0.632, 0.8882, 0.037], ["Ge", 0.8601, 0.6097, 0.0459], ["Ge", 0.0066, 0.2339, 0.0131], ["Ge", 0.2115, 0.0322, 0.0054], ["Ge", 0.0036, 0.7063, 0.0042], ["Ge", 0.2232, 0.5068, 0.9953], ["Ge", 0.4958, 0.2244, 0.9987], ["Ge", 0.7419, 0.0511, 0.9978], ["Ge", 0.5196, 0.7668, 0.9886], ["Ge", 0.7053, 0.5323, 0.9985], ["Al", 0.9969, 0.2038, 0.6336], ["Al", 0.4223, 0.9029, 0.7527], ["O", 0.5211, 0.817, 0.7789], ["Al", 0.7173, 0.0859, 0.628], ["Al", 0.7176, 0.4834, 0.8018], ["Al", 0.2609, 0.3009, 0.6565], ["O", 0.5886, 0.8736, 0.6957], ["Al", 0.757, 0.0241, 0.8217], ["O", 0.4919, 0.8412, 0.9433], ["Al", 0.8532, 0.1346, 0.5543], ["Al", 0.7911, 0.2131, 0.7821], ["Al", 0.6338, 0.6194, 0.5032], ["O", 0.4449, 0.3102, 0.7813], ["O", 0.9321, 0.3461, 0.6456], ["O", 0.105, 0.1344, 0.9878], ["O", 0.4147, 0.3601, 0.8755], ["Si", 0.6925, 0.2041, 0.7008], ["O", 0.1865, 0.3679, 0.5295], ["Al", 0.219, 0.7661, 0.7006], ["O", 0.9712, 0.0514, 0.5398], ["O", 0.3589, 0.0146, 0.8868], ["O", 0.9032, 0.2982, 0.9821], ["Al", 0.4856, 0.7814, 0.6761], ["Al", 0.9162, 0.0415, 0.9061], ["Al", 0.9618, 0.5922, 0.7745], ["O", 0.5255, 0.4223, 0.6143], ["Al", 0.0396, 0.075, 0.7927], ["O", 0.9785, 0.9052, 0.9091], ["Al", 0.2194, 0.581, 0.6493], ["Al", 0.2681, 0.2433, 0.5268], ["O", 0.0318, 0.68, 0.9074], ["O", 0.7514, 0.4411, 0.594], ["Al", 0.0226, 0.4465, 0.6732], ["O", 0.2965, 0.1973, 0.478], ["O", 0.1055, 0.8752, 0.5388], ["Si", 0.4634, 0.441, 0.7582], ["Al", 0.1023, 0.4887, 0.5228], ["Al", 0.0776, 0.5267, 0.9196], ["Al", 0.6775, 0.6402, 0.656], ["O", 0.5366, 0.608, 0.5481], ["O", 0.237, 0.2071, 0.9035], ["O", 0.6, 0.8519, 0.5553], ["O", 0.7175, 0.5034, 0.523], ["O", 0.1924, 0.1001, 0.5422], ["O", 0.7858, 0.5052, 0.8526], ["O", 0.1522, 0.0822, 0.8331], ["Al", 0.5117, 0.1587, 0.7757], ["O", 0.5508, 0.8651, 0.8562], ["O", 0.8616, 0.1482, 0.6085], ["Al", 0.079, 0.6731, 0.8554], ["Al", 0.2231, 0.5815, 0.755], ["Al", 0.8363, 0.6113, 0.7141], ["O", 0.3898, 0.397, 0.4482], ["O", 0.8135, 0.7444, 0.8937], ["Si", 0.928, 0.7779, 0.9189], ["Al", 0.4233, 0.1628, 0.6978], ["O", 0.0049, 0.328, 0.8422], ["O", 0.9712, 0.4852, 0.5555], ["O", 0.6584, 0.1275, 0.7955], ["Al", 0.1221, 0.2042, 0.7127], ["Al", 0.3056, 0.0348, 0.8332], ["Al", 0.022, 0.6049, 0.5866], ["O", 0.4576, 0.8022, 0.6235], ["O", 0.709, 0.7533, 0.4875], ["Al", 0.5016, 0.7442, 0.5742], ["Al", 0.8025, 0.6583, 0.8508], ["O", 0.3592, 0.2156, 0.5708], ["O", 0.7781, 0.2792, 0.9011], ["O", 0.4601, 0.4213, 0.7095], ["O", 0.1975, 0.7363, 0.7575], ["O", 0.7204, 0.0822, 0.5329], ["O", 0.9489, 0.6545, 0.8262], ["O", 0.1314, 0.3464, 0.6877], ["Al", 0.4634, 0.4761, 0.6602], ["Al", 0.9843, 0.8552, 0.7349], ["Al", 0.0105, 0.9657, 0.6669], ["O", 0.7592, 0.5185, 0.6737], ["Si", 0.3238, 0.1069, 0.9241], ["O", 0.5712, 0.0703, 0.9105], ["Al", 0.1107, 0.2108, 0.8639], ["O", 0.6159, 0.6472, 0.9794], ["Al", 0.2531, 0.1168, 0.5939], ["Al", 0.7814, 0.3931, 0.6432], ["Al", 0.8472, 0.366, 0.9405], ["O", 0.7422, 0.927, 0.6288], ["O", 0.008, 0.1542, 0.8969], ["O", 0.3377, 0.7786, 0.5611], ["O", 0.0766, 0.1855, 0.7607], ["O", 0.4107, 0.1408, 0.8209], ["O", 0.5615, 0.2111, 0.7216], ["O", 0.0307, 0.1199, 0.6779], ["O", 0.7443, 0.4697, 0.9533], ["Al", 0.6066, 0.4662, 0.5683], ["O", 0.8845, 0.0968, 0.8001], ["O", 0.7318, 0.8857, 0.8056], ["Al", 0.4978, 0.2557, 0.5982], ["O", 0.9346, 0.7184, 0.7451], ["O", 0.0535, 0.9254, 0.7773], ["Al", 0.6704, 0.2297, 0.5204], ["O", 0.4098, 0.2343, 0.6479], ["O", 0.5733, 0.3171, 0.5497], ["O", 0.6624, 0.2442, 0.4683], ["O", 0.2856, 0.014, 0.9582], ["O", 0.228, 0.7249, 0.4797], ["O", 0.3103, 0.4564, 0.6447], ["O", 0.9448, 0.7309, 0.5912], ["Al", 0.9652, 0.8748, 0.5733], ["O", 0.8144, 0.5447, 0.7658], ["O", 0.1566, 0.2206, 0.6195], ["O", 0.238, 0.7353, 0.6426], ["O", 0.7149, 0.0724, 0.6828], ["O", 0.2792, 0.9857, 0.6166], ["Al", 0.5085, 0.9344, 0.9], ["O", 0.9694, 0.5281, 0.7123], ["O", 0.0937, 0.5888, 0.9756], ["O", 0.2198, 0.3111, 0.8328], ["O", 0.9567, 0.4348, 0.9121], ["O", 0.6711, 0.6783, 0.8237], ["O", 0.2722, 0.1915, 0.7011], ["O", 0.9069, 0.7646, 0.9678], ["O", 0.5948, 0.1379, 0.6045], ["O", 0.7784, 0.3341, 0.8127], ["O", 0.2161, 0.6027, 0.7019], ["O", 0.6942, 0.2814, 0.6601], ["O", 0.8061, 0.0637, 0.9478], ["O", 0.8738, 0.3735, 0.4508], ["Si", 0.6137, 0.8085, 0.8158], ["O", 0.2314, 0.444, 0.9425], ["O", 0.5958, 0.9777, 0.4774], ["O", 0.0499, 0.5281, 0.4755], ["Al", 0.119, 0.4252, 0.8276], ["O", 0.348, 0.5145, 0.7727], ["O", 0.1437, 0.6219, 0.5514], ["O", 0.8192, 0.8811, 0.5505], ["O", 0.5845, 0.4832, 0.7773], ["O", 0.3082, 0.93, 0.7933], ["O", 0.0101, 0.9558, 0.6155], ["Si", 0.0952, 0.0137, 0.5209], ["Al", 0.726, 0.825, 0.5891], ["O", 0.8787, 0.8849, 0.4536], ["O", 0.6319, 0.1597, 0.9843], ["O", 0.7925, 0.2452, 0.7317], ["O", 0.7885, 0.0518, 0.8729], ["O", 0.4372, 0.055, 0.7406], ["Al", 0.2111, 0.7501, 0.5307], ["O", 0.0779, 0.5404, 0.6327], ["O", 0.6683, 0.6934, 0.6069], ["Al", 0.7066, 0.1358, 0.9093], ["O", 0.822, 0.2777, 0.5356], ["Al", 0.6866, 0.9285, 0.5178], ["O", 0.5631, 0.5828, 0.4591], ["Al", 0.8579, 0.3656, 0.8602], ["Al", 0.3117, 0.841, 0.6109], ["Al", 0.7371, 0.8966, 0.6841], ["O", 0.3996, 0.2223, 0.949], ["Al", 0.3251, 0.3385, 0.9161], ["O", 0.7644, 0.7313, 0.6876], ["Al", 0.1803, 0.8425, 0.795], ["O", 0.5237, 0.6242, 0.67], ["O", 0.1025, 0.5191, 0.7841], ["Al", 0.8312, 0.4285, 0.5477], ["O", 0.1012, 0.8688, 0.6972], ["O", 0.3829, 0.8823, 0.4492], ["Al", 0.3743, 0.294, 0.8301], ["O", 0.3643, 0.8234, 0.7085], ["O", 0.0898, 0.0192, 0.4719], ["O", 0.1374, 0.5299, 0.8676], ["O", 0.1676, 0.784, 0.842], ["O", 0.8888, 0.9282, 0.7009]]}, "definitions": "The barrier for holes is the channel's valence edge less the insulator's, and that for electrons is the insulator's conduction edge less the channel's. By our own rule, the glass's valence edge passes over one filled level for every 20 anions, which in oxides usually puts it 0.2 to 0.7 eV under the highest, and with nitrogen can put it further. Its conduction edge passes over up to as many empty levels that are spread over fewer than ten atoms.", "run_times": ["r²SCAN and HSE06 on the channel's crystal in our DFT code (8 atoms): 44 s on 16 vCPUs (Intel Xeon).", "melt, quench and vibrations of the glass with PET-MAD, 6 runs (125 atoms): 2,697 to 4,099 s each on 4 vCPUs (AMD EPYC).", "r²SCAN relaxation of the glass in our DFT code, 6 runs (125 atoms): 99 to 333 s each on 16 vCPUs (AMD EPYC, Intel Xeon).", "levels of the glass in our DFT code, once with HSE06 and twice with dielectric-dependent PBE0, 6 runs (125 atoms): 133 to 356 s each on 16 vCPUs (AMD EPYC, Intel Xeon).", "melt and quench of the insulator on the channel with PET-MAD, 10 runs (257 atoms): 643 to 1,427 s each on 16 vCPUs (AMD EPYC, Intel Xeon).", "r²SCAN relaxation of the stack in our DFT code, 10 runs (257 atoms): 237 to 560 s each on 16 vCPUs (AMD EPYC, Intel Xeon)."]}